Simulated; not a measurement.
{"formula": "K2Pb(CO3)2", "space_group": "R-3m", "property": "refractive index and optical absorption", "method": {"name": "r²SCAN by independent particles, moved to HSE06's gap, without excitons, local fields, phonons or spin–orbit coupling", "program": "dft", "known_error": "In our tests on 54 crystals with direct gaps over 1.2 eV, it missed the refractive index measured below the gap by 3% on average, while Abbe numbers were about a quarter too high, and absorption near the edge was often only half the measured."}, "notes": ["Local fields, which are strong in a molecule or a molecular ion, would lower the index most along its bonds, and can halve the birefringence, though they hardly changed a carbonate's. If p, d or f levels of Pb form a band edge, spin–orbit coupling mixes them, which can brighten a weak or forbidden transition, though not one that parity forbids, and can shrink the spread between polarisations.", "The onsets share the error of HSE06's gap. In our tests on 56 compounds of Tl, Pb or Bi, HSE06 without spin–orbit coupling missed the measured gap by 0.5 eV on average, and was usually too wide.", "Coordinates of k are in the reciprocal axes of the conventional cell.", "The remaining notes are on the crystal's structure and ground state.", "The gap in r²SCAN is typically 20 to 30% too narrow, by our tests.", "With spin–orbit coupling a gap in r²SCAN is usually too narrow, so it needn't be nearer the real one than the gap without."], "caution": "Some of these results are doubtful; see the notes after them.", "structure": {"cell": {"a": 5.434, "c": 19.517}, "sites": [["K", "6c", 0, 0, 0.2022], ["Pb", "3a", 0, 0, 0], ["C", "6c", 0, 0, 0.4203], ["O", "18h", 0.1371, 0.8629, 0.579]], "relaxed_in": "r²SCAN", "starting_structure": "a calculated one, made by putting other elements into a structure from the Materials Project or the Crystallography Open Database and relaxing it with the learned potential PET-OMat"}, "values": {"refractive_index_at_long_wavelengths": 1.72, "electronic_permittivity": 2.96, "refractive_index_at_589_nm": 1.75, "refractive_index_at_589_nm_by_polarisation": {"across c": 1.81, "along c": 1.64}, "birefringence_at_long_wavelengths": 0.15, "birefringence_at_589_nm": 0.168, "abbe_number": 31, "onset_of_direct_absorption_at_1_per_μm_eV": 4.85, "onset_above_band_gap_eV": 0.27, "onset_of_direct_absorption_at_10_per_μm_eV": 4.93, "direct_absorption_at_589_nm_per_μm": 0, "efficiency_of_an_ideal_solar_cell_0.5_μm_thick_by_direct_absorption_percent": 0.0}, "ground_state": {"method": "r²SCAN", "program": "dft", "energy_above_hull_meV_per_atom": 18, "magnetic_order": "none"}, "notes_on_the_results": {"notes": ["Every transition is moved up by 0.86 eV, which makes the least direct gap 4.81 eV, as in HSE06. The band gap in HSE06 is 4.58 eV, and without phonons nothing is absorbed between the two.", "The transition across r²SCAN's least direct gap, at the zone-boundary point k = (0.5, 0, 0.5), is forbidden or nearly so: its Kane energy 2|p|²/m is under 0.01 eV. The first transition at that point whose mean Kane energy is 1 eV or more lies 0.06 eV higher.", "Some polarisation reaches 1 per μm at 4.85 eV, and at 5.16 eV all of them do, a spread of 0.31 eV. By axis, it is first reached at 4.85 eV across c and 5.16 eV along c.", "Up to 12 eV, the mean ε₂, smoothed by 0.1 eV, has peaks of 2.6 at 5.3 eV, 3.7 at 7.9 eV, 3.1 at 9.0 eV and 1.6 at 10.4 eV.", "Spin–orbit coupling, which is left out, narrows the least direct gap by 0.30 eV, and may move the onsets by as much."]}, "run_times": {"this_property": ["HSE06 single point with band energies (11 atoms, 36 k-points, bands at 3 k-points): 13 s on 16 vCPUs (Intel Xeon).", "r²SCAN single point with independent-particle optics (11 atoms, 108 k-points, 74 bands, k·p interpolation between the k-points): 24 s on 4 vCPUs (Intel Xeon).", "r²SCAN single point with independent-particle optics (11 atoms, 108 k-points, 1 k-point for the optics, 21 empty bands): 5 s on 4 vCPUs (AMD EPYC).", "Together these used 5.4 vCPU-minutes."]}}